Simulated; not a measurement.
{"material": "Fm-3m NbN(100) on Cmc2₁ MoP₂(010)", "family": "joints between two conductors", "design": {"substrate": "MoP2", "film": "NbN", "fit": 1}, "method": "One abrupt interface between two stoichiometric slabs in vacuum, at 0 K, with the film strained to the substrate. Indices are on the axes of each space group's standard setting. Each crystal was relaxed beforehand in r²SCAN+rVV10 in VASP. The learned potential PET-MAD ranked its faces and endings, and with D3 chose the arrangement, and but for magnetic metals and some other magnets set the film's thinning and inner displacements and each slab's far face, which DFT holds as they are. r²SCAN+rVV10 in our DFT code (PAW, 480 eV, dipole correction) relaxed up to 6 Å on each side of the interface, and the same atoms of each slab alone, for up to three pairs of endings. The values are those of the pair with the highest work of separation less the cost of its two cuts, which is the potential's less what the bare slabs gain in DFT.", "check_against_measurements": {"summary": "The works were compared with published values for 30 pairs. The 6 pairs of solid elements, whose values rest on estimated surface energies, were 0.27 J/m² off (root mean square), but the 24 of a metal on a carbide, nitride or boride, mostly measured as liquid drops and then raised by 28% (the median by which the solid metals' calculated surface energies exceed their liquids' measured surface tensions), were 1.3 J/m² too high on average, and their differences hardly beat predicting none (1.15 against 1.26 J/m²). The work functions of 41 faces, nearly all of elements, were 0.31 eV off, and 0.11 eV too low on average. Works between other compounds, and the distance, are unchecked. About a fifth of the library was added after this comparison: most of its magnets, ordered alloys and semimetals, every crystal of over 24 atoms, and those with Pr, Nd or a noble gas.", "properties": {"work of separation": {"bar": "missed, with an error in a change of 1.18 J/m², against a bar of 0.45 and 1.44 for predicting no change", "least_change_taken_as_resolved": "1.45 J/m²"}, "contact potential": {"bar": "missed, with an error in a change of 0.41 eV, against a bar of 0.30 and 0.82 for predicting no change", "least_change_taken_as_resolved": "0.45 eV"}}}, "warnings": ["Nothing tests how far the two crystals would react in time, or whether this interface could be grown. Other faces, endings or oxygen contents can give very different values."], "substrate": {"formula": "MoP2", "space_group": "Cmc2_1", "lattice_lengths_A": [3.156, 11.183, 4.99], "face": "(010)", "cells_in_the_ending": 1, "outer_planes_before_relaxing": "P, MoP at 1.3 Å", "on_the_relaxed_bare_face": "each element's outermost atom lies at a depth of 0.0 Å for P and 1.3 Å for Mo", "bare_work_function_eV": 4.92}, "film": {"formula": "NbN", "space_group": "Fm-3m", "lattice_lengths_A": [4.404, 4.404, 4.404], "face": "(100)", "cells_in_the_ending": 1, "outer_planes_before_relaxing": "NbN, NbN at 2.2 Å", "on_the_relaxed_bare_face": "each element's outermost atom lies at a depth of 0.0 Å for N and 0.4 Å for Nb", "note": "The lattice lengths are the unstrained crystal's, and the bare levels the strained film's.", "bare_work_function_eV": 3.27}, "fit": "5 cells of NbN(100) on 3 of MoP₂(010), with [011] along [100], in 47.2 Å² and 114 atoms; the film is strained by +1.3% and −3.9% in the plane and +0.7% along its normal", "values": {"work_of_separation_J_per_m2": 1.51, "shortest_distance_across_A": 2.58, "contact_potential_eV": -1.65}, "standard_errors": {}, "definitions": {"work_of_separation_J_per_m2": "The energy to part the interface into two relaxed slabs, with the film still strained.", "shortest_distance_across_A": "The shortest distance between an atom of the substrate and one of the film.", "contact_potential_eV": "The film's work function less the substrate's, on the bare faces that join."}, "search": ["the learned potential PET-MAD, with D3's dispersion, relaxed 32 placings, and has a work of separation of 1.76 J/m² for this one", "MoP₂ ends, before relaxing and in one cell of its face, in P, MoP at 1.3 Å", "NbN ends, before relaxing and in one cell of its face, in NbN, NbN at 2.2 Å"], "other_endings": [], "bonding": "shortest distance across 2.58 Å (Nb–P, the film's atom first); contacts within 1.17 times their covalent radii and 0.7 Å of both atoms' shortest: Nb–P 8.5 per nm² at 2.58–3.13 Å", "structure": {"cell_A": [[3.156, 0.0, 0.0], [0.0, 14.97, 0.0], [0.0, 0.0, 43.2]], "symbols": "P Mo P P Mo P P Mo P P Mo P P Mo P P Mo P P Mo P P Mo P P Mo P P Mo P P Mo P P Mo P P Mo P P Mo P P Mo P P Mo P P Mo P P Mo P Nb N Nb N Nb N Nb N Nb N Nb N Nb N Nb N Nb N Nb N Nb N Nb N Nb N Nb N Nb N Nb N Nb N Nb N Nb N Nb N Nb N Nb N Nb N Nb N Nb N Nb N Nb N Nb N Nb N Nb N", "substrate_atoms": 54, "positions_from_the_learned_potential_A": [[1.57, 3.59, 6.89], [3.15, 4.97, 8.25], [1.57, 1.91, 8.3], [1.57, 4.4, 9.98], [3.15, 2.49, 10.21], [1.57, 1.01, 11.41], [0.0, 3.48, 12.51], [1.58, 4.99, 13.71], [0.0, 1.9, 13.98], [3.16, 4.4, 15.52], [1.58, 2.49, 15.79], [0.0, 0.98, 16.99], [1.58, 3.52, 18.04], [0.0, 5.0, 19.26], [1.58, 1.88, 19.43], [1.58, 4.38, 21.08], [3.16, 2.51, 21.13], [1.58, 1.28, 22.49], [1.57, 8.58, 6.89], [3.15, 9.96, 8.25], [1.57, 6.9, 8.3], [1.57, 9.39, 9.98], [3.15, 7.48, 10.21], [1.57, 6.0, 11.41], [0.0, 8.47, 12.51], [1.58, 9.98, 13.71], [0.0, 6.89, 13.98], [3.16, 9.39, 15.52], [1.58, 7.48, 15.79], [0.0, 5.97, 16.99], [1.57, 8.49, 18.1], [0.0, 9.96, 19.32], [1.58, 6.9, 19.55], [1.58, 9.33, 21.22], [3.15, 7.41, 21.31], [1.57, 5.95, 22.57], [1.57, 13.57, 6.89], [3.15, 14.95, 8.25], [1.57, 11.89, 8.3], [1.57, 14.38, 9.98], [3.15, 12.47, 10.21], [1.57, 10.99, 11.41], [0.0, 13.46, 12.51], [1.58, 14.97, 13.71], [0.0, 11.88, 13.98], [3.16, 14.38, 15.52], [1.58, 12.48, 15.79], [0.0, 10.96, 16.99], [1.58, 13.47, 18.1], [0.0, 14.97, 19.31], [1.58, 11.87, 19.54], [1.58, 14.4, 21.24], [3.16, 12.49, 21.27], [1.58, 11.09, 22.53], [0.25, 3.32, 36.03], [1.83, 4.81, 36.31], [1.83, 4.81, 34.1], [0.25, 3.32, 33.89], [0.25, 3.32, 31.72], [1.83, 4.82, 31.72], [1.54, 4.81, 29.61], [3.13, 3.32, 29.43], [0.01, 3.32, 27.07], [1.59, 4.79, 27.35], [1.57, 4.9, 25.08], [0.0, 3.35, 24.88], [0.25, 0.32, 36.03], [1.83, 1.82, 36.31], [1.83, 1.82, 34.1], [0.25, 0.32, 33.89], [0.25, 0.33, 31.72], [1.83, 1.82, 31.72], [1.55, 1.83, 29.61], [3.13, 0.33, 29.42], [0.01, 0.37, 27.12], [1.58, 1.84, 27.35], [1.58, 1.77, 25.05], [0.0, 0.28, 24.96], [0.25, 12.3, 36.03], [1.83, 13.8, 36.31], [1.83, 13.8, 34.1], [0.25, 12.3, 33.89], [0.25, 12.3, 31.72], [1.83, 13.8, 31.72], [1.55, 13.81, 29.61], [3.12, 12.31, 29.44], [0.01, 12.27, 27.15], [1.58, 13.8, 27.34], [1.58, 13.8, 25.17], [3.16, 12.33, 24.99], [0.25, 9.3, 36.03], [1.83, 10.8, 36.31], [1.83, 10.8, 34.1], [0.25, 9.31, 33.89], [0.25, 9.31, 31.72], [1.83, 10.8, 31.72], [1.54, 10.8, 29.62], [3.12, 9.31, 29.42], [0.01, 9.34, 27.11], [1.58, 10.8, 27.39], [1.58, 10.81, 25.09], [3.15, 9.31, 24.91], [0.25, 6.31, 36.03], [1.83, 7.81, 36.31], [1.83, 7.81, 34.1], [0.25, 6.31, 33.89], [0.25, 6.31, 31.72], [1.83, 7.81, 31.72], [1.54, 7.82, 29.61], [3.12, 6.32, 29.45], [0.02, 6.26, 27.18], [1.59, 7.8, 27.34], [1.57, 7.84, 25.16], [3.15, 6.38, 25.07]], "relaxed_positions_A": [[1.57, 3.59, 6.89], [3.15, 4.97, 8.25], [1.57, 1.91, 8.3], [1.57, 4.4, 9.98], [3.15, 2.49, 10.21], [1.57, 1.01, 11.41], [0.0, 3.48, 12.51], [1.58, 4.99, 13.71], [0.0, 1.9, 13.98], [3.16, 4.4, 15.52], [1.58, 2.49, 15.79], [0.0, 0.98, 16.99], [1.58, 3.52, 18.05], [-0.0, 5.02, 19.28], [1.58, 1.92, 19.47], [1.58, 4.42, 21.06], [3.16, 2.53, 21.2], [1.58, 1.24, 22.51], [1.57, 8.58, 6.89], [3.15, 9.96, 8.25], [1.57, 6.9, 8.3], [1.57, 9.39, 9.98], [3.15, 7.48, 10.21], [1.57, 6.0, 11.41], [0.0, 8.47, 12.51], [1.58, 9.98, 13.71], [0.0, 6.89, 13.98], [3.16, 9.39, 15.52], [1.58, 7.48, 15.79], [0.0, 5.97, 16.99], [1.58, 8.49, 18.1], [-0.0, 9.96, 19.34], [1.58, 6.92, 19.57], [1.57, 9.34, 21.2], [3.15, 7.4, 21.38], [1.57, 5.92, 22.65], [1.57, 13.57, 6.89], [3.15, 14.95, 8.25], [1.57, 11.89, 8.3], [1.57, 14.38, 9.98], [3.15, 12.47, 10.21], [1.57, 10.99, 11.41], [0.0, 13.46, 12.51], [1.58, 14.97, 13.71], [0.0, 11.88, 13.98], [3.16, 14.38, 15.52], [1.58, 12.48, 15.79], [0.0, 10.96, 16.99], [1.58, 13.48, 18.1], [0.0, 14.99, 19.34], [1.58, 11.88, 19.54], [1.58, 14.41, 21.22], [3.15, 12.48, 21.3], [1.57, 11.07, 22.54], [0.36, 3.24, 36.06], [1.94, 4.74, 36.34], [1.94, 4.74, 34.13], [0.36, 3.24, 33.93], [0.36, 3.25, 31.75], [1.94, 4.74, 31.75], [1.52, 4.75, 29.68], [3.13, 3.25, 29.44], [0.04, 3.25, 27.1], [1.64, 4.7, 27.39], [1.56, 4.79, 25.11], [0.02, 3.25, 24.86], [0.36, 0.25, 36.06], [1.94, 1.75, 36.34], [1.94, 1.75, 34.13], [0.36, 0.25, 33.93], [0.36, 0.25, 31.75], [1.94, 1.75, 31.75], [1.52, 1.75, 29.68], [3.12, 0.24, 29.45], [0.06, 0.3, 27.18], [1.62, 1.78, 27.38], [1.65, 1.7, 25.07], [0.0, 0.2, 24.98], [0.36, 12.23, 36.06], [1.94, 13.72, 36.34], [1.94, 13.72, 34.13], [0.36, 12.23, 33.93], [0.36, 12.23, 31.75], [1.94, 13.73, 31.75], [1.5, 13.71, 29.69], [3.11, 12.22, 29.45], [0.09, 12.26, 27.21], [1.65, 13.76, 27.4], [1.52, 13.68, 25.23], [3.12, 12.21, 25.03], [0.36, 9.23, 36.06], [1.94, 10.73, 36.34], [1.94, 10.73, 34.13], [0.36, 9.23, 33.93], [0.36, 9.24, 31.75], [1.94, 10.73, 31.75], [1.5, 10.71, 29.68], [3.11, 9.24, 29.38], [0.01, 9.24, 27.12], [1.61, 10.74, 27.38], [1.57, 10.69, 25.09], [3.15, 9.24, 24.81], [0.36, 6.24, 36.06], [1.94, 7.74, 36.34], [1.94, 7.74, 34.13], [0.36, 6.24, 33.93], [0.36, 6.24, 31.75], [1.94, 7.74, 31.75], [1.51, 7.78, 29.69], [3.12, 6.26, 29.47], [0.08, 6.16, 27.24], [1.61, 7.71, 27.31], [1.58, 7.82, 25.14], [3.14, 6.3, 25.15]], "largest_force_eV_per_A": 0.056}, "run_times": ["structure search with the learned potential PET-MAD and D3 (114 atoms): 171 s on 16 vCPUs (AMD EPYC).", "r²SCAN+rVV10 relaxation of a slab in our DFT code, 3 runs (54 to 114 atoms): 147 to 1,062 s each on 16 vCPUs (Intel Xeon).", "r²SCAN+rVV10 single point of a slab in our DFT code, 3 runs (54 to 114 atoms): 22 to 224 s each on 16 vCPUs (AMD EPYC, Intel Xeon)."]}